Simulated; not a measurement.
{"formula": "Y4NiPt3", "space_group": "Pmm2", "property": "orbital make-up of the electronic states", "method": {"name": "r²SCAN, with Löwdin's projections of the states", "program": "our DFT code", "known_error": "In our tests on 61 crystals, our DFT code and VASP agreed within 0.05 eV on a centre and 1 point on a share nine times in ten, but another choice of orbitals often changes a share by 10 to 60% of itself, and typically moves a centre by 0.1 eV, or by 0.3 for an early metal's d and 0.7 for a metal's p."}, "notes": ["Our DFT code projects the states on free atoms' orbitals, made orthogonal by Löwdin's method, and our own script averages over energy, so counts and shares are approximate.", "A shell's centre is the mean energy of the middle 80% of its filled states, over all its element's atoms, and its marks are the means around their 10% and 90% points. Its count includes its share of the bonds, so a formally empty shell has one too.", "Energies are from the Fermi level, and states are counted down to −12 eV, or −17 for Y 4d. A shell may have gaps between its marks, so its centre is a mean and needn't be a level. Weight in a distant band can pull a mark far out, and the centre too.", "Densities of states are of both spins, and are converged to about 5%, except beside narrow peaks and in dips. Those at the Fermi level are averaged over about 0.1 eV, so beside a steep edge they take in its tail.", "The rest of the states lies in shells that aren't named, such as most elements' outer s, or in no orbital, as between the atoms. Most metals' empty p shells aren't projected on, so their neighbours' counts and shares take in part of that weight.", "The d shell of Y is wide enough to take in part of the neighbours' states, so its weight in the filled states and at the Fermi level can be too high.", "These states are calculated without spin–orbit coupling, which would split Pt 5d."], "caution": "The crystal's structure or ground state is in some doubt; see the notes after the results.", "values": {"filled_shells": {"Y 4d": {"electrons_per_atom": 2.0, "centre_eV": -2.53, "lower_mark_eV": -4.8, "upper_mark_eV": -0.3}, "Ni 3d": {"electrons_per_atom": 8.9, "centre_eV": -1.49, "lower_mark_eV": -2.6, "upper_mark_eV": -1.0}, "Pt 5d": {"electrons_per_atom": 9.0, "centre_eV": -3.54, "lower_mark_eV": -4.6, "upper_mark_eV": -2.2}}, "states_at_the_fermi_level_per_eV_per_atom": 0.7, "mean_states_per_eV_per_atom_in_ranges_from_the_fermi_level": {"−1.5 to 0 eV": 0.81, "−0.3 to 0 eV": 0.7, "0 to 0.3 eV": 0.67, "0 to 1.5 eV": 0.73}, "shares_at_the_fermi_level_percent": {"Y 4d": 60, "Pt 5d": 7, "Ni 3d": 7, "the rest": 26}, "states_at_the_fermi_level_per_eV_per_atom_of_its_element": {"Y 4d": 0.84, "Ni 3d": 0.38, "Pt 5d": 0.13}}, "structure": {"cell": {"a": 3.805, "b": 4.367, "c": 10.45}, "sites": [["Y", "1a", 0, 0, 0], ["Y", "1b", 0, 0.5, 0.2835], ["Y", "1c", 0.5, 0, 0.5069], ["Y", "1d", 0.5, 0.5, 0.7805], ["Ni", "1a", 0, 0, 0.7187], ["Pt", "1b", 0, 0.5, 0.5679], ["Pt", "1c", 0.5, 0, 0.2308], ["Pt", "1d", 0.5, 0.5, 0.0544]], "relaxed_in": "r²SCAN", "starting_structure": "a calculated one from the Alexandria database"}, "ground_state": {"method": "r²SCAN", "program": "our DFT code", "energy_above_hull_meV_per_atom": 8, "magnetic_order": "none"}, "notes_on_the_results": {"notes": ["Within 1.5 eV of the Fermi level the density of states, per eV and atom and averaged over about 0.1 eV, is highest (2.18) at the lower end of that range. Within 1.5 eV of the Fermi level it is lowest (0.28) at −0.95 eV.", "The remaining notes are on the crystal's structure and ground state.", "Another structure of this formula, one from OQMD in space group Pm, lies 7 meV per atom below the crystal."]}, "run_times": {"this_property": ["Our DFT code, r²SCAN single point with density of states (8 atoms, 288 k-points, 1,785-point k-mesh for the density of states): 40 s on 16 vCPUs (AMD EPYC)."]}}